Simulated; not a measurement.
{"formula": "Cu3MgO4", "space_group": "Pmm2", "property": "refractive index and optical absorption", "method": {"name": "r²SCAN by independent particles, moved to HSE06's gap, without excitons, local fields, phonons or spin–orbit coupling", "program": "dft"}, "notes": ["The remaining notes are on the crystal's structure and ground state.", "r²SCAN can choose the wrong magnetic order, or give one to a crystal that really has none."], "caution": "Some of these results are doubtful; see the notes after them.", "values": {"refractive_index_at_589_nm": null, "onset_of_direct_absorption_at_1_per_μm_eV": null}, "structure": {"cell": {"a": 3.965, "b": 18.828, "c": 3.207}, "sites": [["Cu", "1a", 0, 0, 0], ["Cu", "2g", 0, 0.1687, 0.2012], ["Cu", "2g", 0, 0.3317, 0.202], ["Cu", "2h", 0.5, 0.0825, 0.5499], ["Cu", "2h", 0.5, 0.4184, 0.5324], ["Mg", "1b", 0, 0.5, 0.9875], ["Mg", "2h", 0.5, 0.2504, 0.7472], ["O", "1c", 0.5, 0, 0.9068], ["O", "1d", 0.5, 0.5, 0.8886], ["O", "2g", 0, 0.0791, 0.4934], ["O", "2g", 0, 0.2504, 0.8449], ["O", "2g", 0, 0.4236, 0.4761], ["O", "2h", 0.5, 0.1732, 0.2627], ["O", "2h", 0.5, 0.3266, 0.2584]], "relaxed_in": "r²SCAN", "starting_structure": "a calculated one from the Alexandria database"}, "ground_state": {"method": "r²SCAN", "program": "dft", "energy_above_hull_meV_per_atom": 56, "magnetic_order": "antiferromagnetic"}, "notes_on_the_results": {"notes": ["The unshifted direct gap is under 0.15 eV. The dipoles grow as one over that gap, and a shift doesn't shrink them, so the absorption near the edge can be far too high. So none of the figures in these notes is given as a value.", "Optical spectrum by independent particles, in the DFT code with r²SCAN, without excitons, local fields, phonons or spin–orbit coupling. Every transition is moved up by 2.42 eV, which makes the least direct gap 2.56 eV, as in HSE06. The band gap in HSE06 is 2.50 eV, and without phonons nothing is absorbed between the two.", "The transition across r²SCAN's least direct gap is forbidden or nearly so: its Kane energy 2|p|²/m is under 0.01 eV. No transition at that point up to 3.0 eV higher has a mean Kane energy of 1 eV.", "Averaged over polarisations, absorption reaches 1 per μm (10⁴ cm⁻¹) at 2.99 eV, which is 0.50 eV above the band gap of 2.50 eV, and 10 per μm at 3.37 eV. At 589 nm (2.10 eV) there is none. Direct absorption that is under 1 per μm, but can still matter in a thick piece, begins at the least direct gap of 2.56 eV.", "Some polarisation reaches 1 per μm at 2.84 eV, and at 3.25 eV all of them do, a spread of 0.41 eV. By axis, it is first reached at 3.25 eV along a, 2.84 eV along b and 3.19 eV along c. In between, the strongest absorption falls back to 1.3 per μm, at 3.19 eV.", "Up to 10 eV, the mean ε₂ has a peak of 18 at 4.1 eV.", "With the ions held, the mean permittivity is 5.93 in the static limit, for a long-wave index of 2.44 and a birefringence of 0.756. At 589 nm the mean refractive index is 2.63 (3.17 along a, 2.43 along b and 2.20 along c), with a birefringence of 0.966. The mean index rises by 0.1938 from 656 to 486 nm, for an Abbe number of 8.4, which doesn't count, since the crystal absorbs at or near those wavelengths.", "Sunlight (AM1.5G) offers 6.2 mA/cm² above the band gap of 2.50 eV, of which a film 500 nm thick on a mirror, with no reflection at its front, absorbs 2.5 by direct transitions. With only the radiative loss of a perfect absorber with that gap, the film's efficiency would be 4.9%.", "The shift exceeds the gap that it corrects, so the strength of the absorption near the edge is uncertain. In a magnet one shift for all transitions is crude, and those within an ion's own shell, which colour many such crystals, are missing. Its magnetic order, with its orbitals, has less symmetry than the given structure, and so adds to any difference between polarisations. Domains, or warmth, would average that part out.", "The order of its spins splits polarisations that the given structure makes alike, so the spread of the onsets is unsure, and the birefringence may owe something to that order.", "The remaining notes are on the crystal's structure and ground state.", "In its magnetic order, a distortion shifts atoms by up to 0.01 Å, which is averaged out in the structure that is given.", "Without a U, the gap in r²SCAN of a compound with moments on an open d shell can be several times too narrow."], "on_the_method": {"known_error": "Our tests don't cover a spectrum that fails its checks."}}, "run_times": {"this_property": ["HSE06 single point with band energies (48 atoms, 18 k-points, bands at 6 k-points, spin-polarised): 2.4 min on 32 vCPUs (AMD EPYC).", "r²SCAN single point with independent-particle optics, 2 runs (48 atoms, 192 k-points, spin-polarised): 7.7 min (1 k-point for the optics, 53 empty bands) and 4.0 h (116 empty bands) on 16 vCPUs (AMD EPYC).", "Together these used 67 vCPU-hours."]}}